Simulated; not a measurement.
{"formula": "Ni", "space_group": "Fm-3m", "property": "relaxed structure and ground state", "method": {"name": "HSEsol", "program": "dft", "in_general": "The crystal is relaxed with density functional theory in a plane-wave PAW code, using HSEsol, a hybrid of PBEsol with a quarter of exact exchange at short range, with spin. DFT starts from a learned potential's guess (PET-MAD or PET-OMat) where that lies near the starting structure, and from the starting structure too where the guess goes far. A few collinear magnetic orders are tried wherever a moment survives, and the relaxation keeps the starting symmetry unless such an order lowers it. All this is at 0 K, for perfectly ordered crystals, without zero-point energy, spin–orbit coupling, a Hubbard U or long-range dispersion forces. Here r²SCAN relaxes each crystal first and searches its magnetic orders. HSEsol then relaxes it again on a coarser k-mesh, and its energy is corrected to the usual mesh by the change that r²SCAN shows between the two. In HSE06, where we tested it, that leaves an error of about 2 meV per atom in an insulator, and up to 20 in a metal. Where both functionals give a crystal no moments and a gap of over 0.15 eV, and r²SCAN shows that the coarser mesh displaces its structure, that is corrected in the same way.", "caveats": ["In a magnetic alloy or element, HSEsol has several states of the d orbitals, and one of lower symmetry may lie below this one. In our tests in HSE06 one did in four of eight such metals, by 0.04 to 0.21 eV per atom. Opposed spins can themselves lower the symmetry and reach such a state, so the difference between the two orders may be off by as much.", "Elemental Ni's magnetic order and energy are in doubt, since its d orbitals have several states. In our tests in HSE06, a ferromagnet of lower symmetry lay 0.05 eV per atom below the cubic one that was compared.", "HSEsol keeps HSE06's screening length, which HSE06's authors chose partly by its agreement with 13 solids' measured band gaps."]}, "notes": ["In a magnetic alloy or element, HSEsol has several states of the d orbitals, and one of lower symmetry may lie below this one. In our tests in HSE06 one did in four of eight such metals, by 0.04 to 0.21 eV per atom. Opposed spins can themselves lower the symmetry and reach such a state, so the difference between the two orders may be off by as much.", "HSEsol began from r²SCAN's result, and ran on a coarser k-mesh. Its energy is corrected to the usual mesh by the change that r²SCAN shows between the two, which in a metal leaves it uncertain by 5 to 20 meV per atom.", "Elemental Ni's magnetic order and energy are in doubt, since its d orbitals have several states. In our tests in HSE06, a ferromagnet of lower symmetry lay 0.05 eV per atom below the cubic one that was compared."], "values": {"volume_Å3_per_atom": 10.36, "density_g_per_cm3": 9.4, "formation_energy_eV_per_atom": -0.003, "band_gap_eV": 0.0, "magnetic_order": "ferromagnetic", "net_spin_moment_μB_per_formula_unit": 0.83, "largest_atomic_spin_moment_μB": 0.94}, "structure": {"cell": {"a": 3.461}, "sites": [["Ni", "4a", 0, 0, 0]], "relaxed_in": "HSEsol", "starting_structure": "a measured one from the Crystallography Open Database", "before_relaxation": {"space_group": "Fm-3m", "cell": {"a": 3.524}, "sites": [["Ni", "4a", 0, 0, 0]]}}, "measured": ["Measured at 293 K: a = 3.524 Å (Suh et al., Journal of Materials Science, 1988; COD 9013024). The relaxed volume is 5.3% smaller."], "notes_on_the_results": {"notes": ["Relaxed Ni: space group Fm-3m, 1 atom in the primitive cell, 10.36 Å³ per atom, 9.40 g/cm³", "Neighbours: Ni has 12 Ni at 2.45 Å [cuboctahedron].", "Formation energy: −0.003 eV per atom, from ferromagnetic fcc Ni (space group Fm-3m).", "Magnetism: ferromagnetic, with a net moment of 0.83 μB per formula unit (μ₀M = 0.932 T). The moments within atomic spheres, whose radii are about 0.4 of each atom's shortest bond and so grow with it, are Ni 0.94 μB. r²SCAN searched the magnetic orders from seven collinear starts, and its best with opposed spins was then relaxed in HSEsol too. In HSEsol that lies 105 meV per Ni above parallel spins, give or take 20 on these k-meshes. In r²SCAN itself, the best order with opposed spins lies 92 meV per Ni above parallel spins.", "r²SCAN had relaxed the crystal to 10.52 Å³ per atom.", "Band gap (HSEsol): none, so it is a metal."]}, "run_times": {"this_calculation": ["r²SCAN single point, 16 runs: from 1 s (1 atom, 9×9×9 k-mesh, spin-polarised) to 22 s (2 atoms, 10,584 k-points, spin-polarised) on 4 vCPUs, summing to 1.8 min.", "r²SCAN relaxation, 3 runs (spin-polarised): from 15 s (1 atom, 27×27×27 k-mesh, 4 steps) to 24 s (2 atoms, 4,000 k-points, 5 steps) on 4 vCPUs (Intel Xeon), summing to 55 s.", "r²SCAN relaxation (2 atoms, 10,976 k-points, spin-polarised, 5 steps): 27 s on 16 vCPUs (Intel Xeon).", "HSEsol single point, 4 runs (spin-polarised): from 52 s to 3.3 min (both of those: 1 atom, 16×16×16 k-mesh) on 16 vCPUs, summing to 7.7 min.", "HSEsol relaxation, 2 runs (spin-polarised): 3.9 min (1 atom, 16×16×16 k-mesh, 5 steps) and 10 min (2 atoms, 2,048 k-points, 7 steps) on 16 vCPUs (AMD EPYC).", "Together these used 6.1 vCPU-hours."]}}